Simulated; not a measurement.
{"material": "amorphous SiO₂/largely crystalline HfO₂ with an oxide layer of 75% Sn and 25% Ce", "family": "dipole layers between amorphous silica and largely crystalline hafnia", "design": {"dopant": "Sn", "codopant": "Ce", "share": 25}, "added_cations_1e14_per_cm2": {"Ce": 1.81, "Sn": 5.44}, "method": "Learned potentials made this structure. NEP89 quenched the two films, and PET-MAD relaxed them, and then, with every mass set to 25 u, melted the middle of the stack at 5000 K, held it at 3200 K for 4.5 ps, cooled it to 1400 K in 9 ps and then to 100 K, and relaxed it. r²SCAN at 500 eV (PAW, Γ point, dipole correction) then relaxed it for up to 12 steps, towards 0.12 eV/Å. Atoms tagged 0 stayed where the potentials put them, and those tagged 2 moved as one body. The undoped stacks' and crystalline oxides' values were calculated beforehand in the DFT code, with the same PAW files. A threshold shift is the vacuum step of a blank, which is the same stack with a layer of HfO₂, less this stack's.", "check_against_measurements": "This method missed its check: for six elements, differences between mean shifts were 0.32 V off, where 0.25 was allowed and predicting no change gives 0.44. That supports a large change's direction, and not its size. The other quantities are unchecked. No measured shift was compared for Ce. No measured shift was compared for Sn.", "limits": "There is no silicon channel, gate metal or fixed charge, and the layer was put at the interface by hand. The potentials have no explicit long-range electrostatics. PET-MAD's energies favour large dipoles more than r²SCAN's do, so it probably exaggerates differences between layers. The slab's free faces can set its gap. The melt's height is fixed by an assumed volume for each oxide, which the added thickness mostly repeats.", "note": "This is one small glass. Its step scatters from glass to glass by 0.6 to 1.2 V, depending on the layer, so only the mean of many is a prediction. A state's shares are as the DFT code divides it among the atoms, and another division would give other shares.", "zero_of_the_shifts": "The blank only adds HfO₂ to HfO₂, which should shift nothing, yet its vacuum step lies 0.26 ± 0.05 V from that of the stack with no layer, for an unknown cause. So the zero of these shifts is unsure by about that much, and those from the blank were mostly more negative than the measured ones. This layer's mean shift is negative from the blank and positive from the stack with no layer, so the calculation doesn't show which way it moves a threshold.", "threshold_shift_of_all_cells_V": {"mean": -0.17, "standard_error": 0.061, "cells": 120, "mean_from_the_stack_with_no_layer": 0.108}, "r2SCAN": {"vacuum_step_hafnia_less_silica_eV": -1.194, "slab_gap_eV": 1.396, "highest_filled_state_shares": {"Si": 0.01, "O": 0.94, "Hf": 0.03, "Sn": 0.0, "Ce": 0.01}, "lowest_empty_state_shares": {"Si": 0.0, "O": 0.04, "Hf": 0.0, "Sn": 0.0, "Ce": 0.96}, "threshold_shift_V": -0.286, "largest_force_left_eV_per_angstrom": 4.703, "dopants": {"Ce": {"effective_coordination_number": 5.14, "oxygen_bond_angstrom": 2.217, "share_of_its_oxygens_on_Si": 0.31, "share_of_its_oxygens_on_Hf": 0.69}, "Sn": {"effective_coordination_number": 4.74, "oxygen_bond_angstrom": 2.045, "share_of_its_oxygens_on_Si": 0.41, "share_of_its_oxygens_on_Hf": 0.59}}, "Si_O_Si_bridges": 41, "oxygens_on_one_Si": 14, "O_O_bonds": 1}, "structure_from_the_learned_potentials": {"cell_angstrom": [10.5, 10.5, 29.0], "elements": "Si O Si O O O O O O Si O O Si O O O Si O O O Si O O O Si O O O O O Si O Si Si Si Si Si Si O O O O O Si Si O O O Si O O Si O Si Si O O Si O Si O O O O Si O O O O O Si O O Hf O O O O O O O O Hf Hf O Hf O O Hf O O O O O O O O O Hf Hf Hf Hf Hf Hf Hf O Hf O O O O O Hf Hf Hf Hf O O O Hf O O O Hf O O O Hf O O O O O Hf Hf O O O O Hf O Hf O O O O O Sn O Sn O Ce Sn O O O O Ce O O Sn O O Sn O O O Sn", "tags": "001010011000010001111111000001010000111000110110110101100110010001101110211221221112112121212112221212111221111211212211222211222212122112121221111111111111111111111111", "positions_angstrom": [[4.132, 8.754, 5.76], [2.688, 8.373, 5.058], [7.082, 7.554, 11.184], [7.721, 10.191, 6.121], [0.014, 10.311, 17.967], [3.812, 10.216, 6.368], [1.936, 1.716, 5.878], [3.951, 3.139, 9.832], [2.786, 3.074, 14.576], [5.612, 3.394, 6.472], [0.353, 2.418, 7.968], [10.269, 0.332, 6.474], [8.254, 7.881, 8.295], [9.503, 2.718, 10.159], [8.756, 3.938, 7.73], [3.432, 5.638, 8.178], [9.342, 2.672, 8.561], [1.608, 2.472, 10.324], [2.667, 7.774, 14.321], [5.866, 1.35, 9.981], [5.464, 5.952, 12.798], [6.349, 3.753, 10.743], [0.31, 0.316, 10.607], [1.383, 6.219, 9.702], [0.407, 1.832, 6.43], [3.043, 1.366, 8.148], [9.001, 9.326, 8.278], [4.945, 4.82, 6.048], [0.233, 7.231, 5.379], [10.358, 8.265, 11.221], [9.237, 6.753, 5.818], [5.517, 4.414, 13.264], [8.638, 3.799, 6.103], [2.546, 6.866, 8.803], [3.883, 5.871, 6.623], [1.753, 7.31, 5.905], [2.57, 9.107, 13.438], [5.025, 0.859, 11.347], [1.139, 9.754, 12.935], [9.83, 2.774, 5.602], [2.514, 5.866, 5.728], [5.71, 3.415, 8.076], [5.176, 9.108, 15.295], [9.52, 3.804, 16.317], [7.04, 8.724, 5.902], [4.984, 2.157, 12.328], [3.388, 7.897, 9.678], [8.46, 1.379, 8.084], [5.537, 2.932, 9.611], [5.675, 8.17, 10.664], [4.424, 7.41, 6.648], [0.227, 1.908, 10.93], [5.634, 8.903, 5.098], [6.172, 3.252, 12.322], [10.417, 9.747, 11.8], [9.16, 6.843, 7.441], [8.917, 5.226, 5.39], [2.967, 1.866, 9.714], [8.014, 7.402, 9.833], [3.354, 1.25, 6.579], [6.888, 8.104, 7.423], [0.083, 2.188, 12.526], [7.098, 3.296, 5.806], [4.581, 2.198, 6.068], [8.854, 0.055, 7.234], [7.42, 3.317, 18.726], [3.517, 0.678, 10.71], [1.863, 7.658, 7.525], [7.567, 2.729, 12.872], [5.45, 6.923, 14.098], [4.151, 7.809, 11.086], [8.114, 7.74, 5.155], [9.204, 1.6, 23.888], [6.39, 1.717, 17.796], [8.203, 5.114, 20.399], [6.395, 1.598, 23.938], [9.205, 5.103, 23.885], [8.061, 8.598, 20.178], [1.465, 3.349, 22.126], [3.96, 8.599, 23.889], [2.697, 6.893, 18.462], [5.224, 1.679, 19.602], [1.529, 8.624, 18.626], [10.499, 10.347, 23.514], [5.352, 5.148, 19.599], [4.082, 3.423, 19.78], [3.955, 1.605, 23.884], [8.13, 1.558, 20.409], [7.832, 1.6, 22.415], [0.26, 4.899, 16.163], [3.996, 6.848, 21.929], [2.637, 10.438, 18.595], [9.211, 8.601, 23.888], [7.918, 1.667, 16.581], [8.128, 4.6, 16.527], [3.952, 5.103, 23.889], [6.394, 5.098, 23.939], [3.99, 3.356, 21.929], [4.081, 7.239, 15.722], [5.249, 6.849, 23.515], [6.839, 8.535, 18.284], [2.584, 5.101, 22.413], [9.129, 3.305, 19.779], [9.391, 6.828, 19.789], [4.166, 6.8, 19.796], [6.715, 3.35, 22.125], [0.002, 6.85, 23.51], [5.676, 10.239, 12.254], [5.368, 3.675, 17.461], [7.81, 10.462, 18.43], [0.048, 1.634, 19.886], [9.241, 3.348, 21.931], [8.833, 10.419, 16.506], [1.448, 1.58, 18.471], [7.832, 5.1, 22.414], [4.252, 10.321, 19.78], [9.244, 10.348, 21.931], [1.146, 5.1, 23.936], [5.287, 10.217, 17.885], [9.327, 10.393, 19.829], [1.145, 1.598, 23.942], [6.401, 8.601, 23.94], [6.718, 10.349, 22.123], [5.244, 3.35, 23.512], [5.493, 6.926, 17.466], [5.32, 8.52, 19.803], [6.72, 6.851, 22.128], [5.252, 10.348, 23.513], [1.468, 10.35, 22.126], [3.995, 10.346, 21.932], [0.107, 8.688, 20.08], [9.245, 6.851, 21.928], [10.154, 3.043, 17.733], [2.587, 8.601, 22.415], [2.581, 1.6, 22.415], [2.741, 1.792, 20.254], [2.888, 5.052, 20.31], [1.471, 6.851, 22.121], [2.992, 8.676, 16.788], [10.495, 3.348, 23.515], [10.2, 0.415, 15.023], [7.837, 8.6, 22.416], [1.152, 8.598, 23.938], [2.832, 8.608, 20.303], [6.783, 6.103, 11.84], [4.197, 6.348, 11.821], [7.603, 0.139, 14.643], [8.821, 1.471, 13.679], [7.63, 8.336, 12.488], [6.743, 5.138, 17.96], [7.838, 8.741, 16.543], [1.297, 5.275, 17.9], [6.474, 9.272, 13.793], [4.865, 1.641, 16.232], [2.124, 1.206, 16.478], [9.71, 2.913, 14.953], [3.071, 10.432, 14.296], [1.383, 1.602, 14.433], [3.435, 8.828, 12.097], [2.755, 3.261, 18.078], [3.843, 10.4, 16.265], [0.155, 7.161, 18.094], [7.863, 6.739, 18.466], [0.117, 6.272, 11.234], [0.015, 5.014, 19.6], [9.103, 10.429, 12.425], [3.392, 5.393, 16.152], [3.826, 3.431, 16.197]]}, "structure_after_r2SCAN": {"cell_angstrom": [10.5, 10.5, 29.0], "elements": "Si O Si O O O O O O Si O O Si O O O Si O O O Si O O O Si O O O O O Si O Si Si Si Si Si Si O O O O O Si Si O O O Si O O Si O Si Si O O Si O Si O O O O Si O O O O O Si O O Hf O O O O O O O O Hf Hf O Hf O O Hf O O O O O O O O O Hf Hf Hf Hf Hf Hf Hf O Hf O O O O O Hf Hf Hf Hf O O O Hf O O O Hf O O O Hf O O O O O Hf Hf O O O O Hf O Hf O O O O O Sn O Sn O Ce Sn O O O O Ce O O Sn O O Sn O O O Sn", "tags": "001010011000010001111111000001010000111000110110110101100110010001101110211221221112112121212112221212111221111211212211222211222212122112121221111111111111111111111111", "positions_angstrom": [[4.132, 8.754, 5.76], [2.688, 8.373, 5.058], [7.185, 7.688, 11.121], [7.721, 10.191, 6.121], [0.416, 10.845, 17.526], [3.812, 10.216, 6.368], [1.936, 1.716, 5.878], [3.907, 3.237, 9.815], [3.102, 3.925, 14.31], [5.612, 3.394, 6.472], [0.353, 2.418, 7.968], [10.269, 0.332, 6.474], [8.254, 7.881, 8.295], [9.459, 2.803, 10.141], [8.756, 3.938, 7.73], [3.432, 5.638, 8.178], [9.342, 2.672, 8.561], [1.596, 2.361, 10.298], [2.946, 8.257, 14.325], [5.978, 1.601, 10.1], [5.568, 6.259, 12.829], [6.204, 4.079, 10.763], [-0.013, 0.4, 10.835], [1.421, 6.344, 9.831], [0.407, 1.832, 6.43], [3.043, 1.366, 8.148], [9.001, 9.326, 8.278], [4.945, 4.82, 6.048], [0.233, 7.231, 5.379], [10.354, 8.344, 11.412], [9.237, 6.753, 5.818], [5.587, 4.73, 13.398], [8.638, 3.799, 6.103], [2.546, 6.866, 8.803], [3.883, 5.871, 6.623], [1.753, 7.31, 5.905], [2.723, 9.482, 13.324], [5.151, 1.08, 11.439], [1.141, 9.916, 13.055], [9.83, 2.774, 5.602], [2.514, 5.866, 5.728], [5.71, 3.415, 8.076], [5.478, 9.682, 15.076], [10.101, 4.765, 16.022], [7.04, 8.724, 5.902], [5.128, 2.378, 12.45], [3.517, 7.888, 9.588], [8.46, 1.379, 8.084], [5.512, 3.117, 9.641], [5.764, 8.343, 10.7], [4.424, 7.41, 6.648], [0.165, 2.04, 10.92], [5.634, 8.903, 5.098], [6.221, 3.579, 12.341], [10.395, 9.777, 12.03], [9.16, 6.843, 7.441], [8.917, 5.226, 5.39], [3.023, 1.9, 9.692], [8.067, 7.365, 9.8], [3.354, 1.25, 6.579], [6.888, 8.104, 7.423], [0.112, 2.579, 12.44], [7.098, 3.296, 5.806], [4.581, 2.198, 6.068], [8.854, 0.055, 7.234], [8.07, 3.823, 18.166], [3.653, 0.847, 10.796], [1.863, 7.658, 7.525], [7.721, 3.234, 12.795], [5.731, 7.38, 13.994], [4.213, 7.984, 11.028], [8.114, 7.74, 5.155], [9.682, 2.346, 23.432], [6.831, 2.387, 17.307], [8.532, 5.783, 19.763], [6.873, 2.344, 23.482], [9.683, 5.848, 23.429], [8.471, 9.403, 19.712], [1.943, 4.095, 21.67], [4.438, 9.345, 23.433], [3.241, 7.66, 17.907], [5.729, 2.446, 19.092], [1.99, 9.37, 18.229], [10.977, 11.093, 23.058], [5.859, 5.843, 19.239], [4.584, 4.189, 19.365], [4.433, 2.351, 23.428], [8.63, 2.232, 19.969], [8.31, 2.346, 21.959], [0.753, 5.917, 15.889], [4.474, 7.594, 21.473], [3.033, 11.231, 18.306], [9.689, 9.347, 23.432], [8.194, 2.003, 15.725], [8.65, 5.407, 16.262], [4.43, 5.848, 23.433], [6.872, 5.844, 23.483], [4.468, 4.102, 21.473], [4.295, 7.957, 15.798], [5.727, 7.595, 23.059], [7.196, 9.28, 17.972], [3.062, 5.846, 21.957], [9.692, 3.926, 19.339], [9.914, 7.616, 19.333], [4.682, 7.575, 19.324], [7.193, 4.096, 21.669], [0.48, 7.595, 23.054], [5.754, 10.411, 12.303], [5.971, 4.396, 17.004], [8.305, 11.228, 17.875], [0.543, 2.315, 19.405], [9.719, 4.094, 21.475], [9.381, 10.86, 16.169], [2.002, 2.404, 18.064], [8.31, 5.846, 21.958], [4.705, 11.132, 19.391], [9.722, 11.094, 21.475], [1.623, 5.846, 23.48], [5.682, 10.999, 17.456], [9.784, 11.104, 19.418], [1.623, 2.344, 23.486], [6.879, 9.347, 23.484], [7.196, 11.094, 21.667], [5.722, 4.096, 23.056], [5.744, 7.773, 17.427], [5.784, 9.38, 19.483], [7.198, 7.597, 21.672], [5.73, 11.094, 23.057], [1.946, 11.096, 21.67], [4.473, 11.092, 21.476], [0.532, 9.423, 19.722], [9.723, 7.597, 21.472], [10.785, 3.861, 17.325], [3.065, 9.346, 21.959], [3.059, 2.346, 21.959], [3.237, 2.6, 19.797], [3.374, 5.847, 19.77], [1.949, 7.597, 21.665], [3.212, 9.619, 16.491], [10.973, 4.094, 23.059], [10.603, 1.331, 14.847], [8.314, 9.346, 21.96], [1.629, 9.344, 23.482], [3.28, 9.252, 19.833], [6.876, 6.298, 11.889], [4.273, 6.588, 11.9], [8.589, 0.06, 13.864], [9.115, 2.451, 13.911], [7.899, 8.574, 12.263], [7.395, 5.752, 17.858], [8.035, 9.409, 16.005], [1.876, 5.98, 17.632], [6.768, 9.366, 13.667], [5.306, 2.372, 15.716], [2.576, 1.92, 16.088], [10.259, 3.937, 14.644], [3.323, 10.945, 13.881], [1.872, 2.308, 14.047], [3.38, 9.045, 11.907], [3.322, 3.992, 17.644], [4.251, 11.177, 15.813], [0.67, 7.87, 17.768], [8.325, 7.57, 17.997], [0.135, 6.326, 11.347], [0.43, 5.755, 19.288], [9.15, 10.82, 12.671], [3.854, 6.085, 15.884], [4.415, 4.2, 15.74]]}, "run_times": ["melt and quench of 2 cells with the learned potential PET-MAD, 64 runs (168 atoms): 2,030 to 7,468 s each on 4 vCPUs (AMD EPYC, Intel Xeon).", "r²SCAN relaxation, 128 runs (168 atoms): 374 to 7,427 s each on 16 vCPUs (AMD EPYC, Intel Xeon).", "HSE06 single point, 3 runs (168 atoms): 549 to 1,929 s each on 16 vCPUs (AMD EPYC, Intel Xeon)."]}